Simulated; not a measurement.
{"formula": "RbPuH2Br8", "space_group": "P-1", "property": "refractive index and optical absorption", "method": {"name": "r²SCAN+rVV10 by independent particles, moved to HSE06's gap, without excitons, local fields, phonons or spin–orbit coupling", "program": "dft", "known_error": "We have no test on magnets, and in our tests on 54 other crystals with direct gaps over 1.2 eV, it missed the refractive index measured below the gap by 3% on average."}, "notes": ["In a magnet one shift for all transitions is crude, and those within an ion's own shell, which colour many such crystals, are missing. With Pu, spin–orbit coupling could lower the edge by anything from almost nothing to about 1.2 eV, and no value from this spectrum is corrected for that. If p, d or f levels of Pu form a band edge, spin–orbit coupling mixes them, which can brighten a weak or forbidden transition, though not one that parity forbids, and can shrink the spread between polarisations. r²SCAN+rVV10 misplaces the f levels of Pu, so the transitions from or to them are unreliable.", "Spin–orbit coupling, which is left out, splits a partly filled f shell, and may change the gap and this spectrum markedly.", "The onsets share the error of HSE06's gap. We have no test on such magnets, and in our tests on four magnetic dioxides of actinides HSE06 missed the measured gap by 0.3 eV on average.", "The remaining notes are on the crystal's structure and ground state.", "A partly filled 5f shell has several states in r²SCAN, and a calculation can end in one that is up to 0.1 eV per atom above the lowest, with another gap and another ranking of the magnetic orders.", "r²SCAN puts the filled 5f levels of plutonium too high and the empty ones too low, so the real gap may be much wider than r²SCAN's, as it was by 1.5 to 2 eV in our tests of three dioxides.", "r²SCAN+rVV10 can choose the wrong magnetic order, or give one to a crystal that really has none."], "caution": "The crystal's structure or ground state is in some doubt; see the notes after the results.", "structure": {"cell": {"a": 6.643, "b": 8.14, "c": 6.852, "alpha": 85.95, "beta": 98.77, "gamma": 101.56}, "sites": [["Rb", "1a", 0, 0, 0], ["Pu", "1e", 0.5, 0.5, 0], ["H", "2i", 0.3768, 0.8124, 0.6033], ["Br", "2i", 0.2, 0.8956, 0.5572], ["Br", "2i", 0.1275, 0.4331, 0.7857], ["Br", "2i", 0.4245, 0.7854, 0.1184], ["Br", "2i", 0.3453, 0.324, 0.3114]], "relaxed_in": "r²SCAN+rVV10", "starting_structure": "a calculated one from the Alexandria database"}, "values": {"refractive_index_at_long_wavelengths": 2.08, "electronic_permittivity": 4.32, "refractive_index_at_589_nm": 2.2, "refractive_index_at_589_nm_by_polarisation": {"at 46° from a": 2.05, "at 44° from c": 2.06, "at 45° from b": 2.48}, "birefringence_at_long_wavelengths": 0.111, "birefringence_at_589_nm": 0.429, "abbe_number": null, "onset_of_direct_absorption_at_1_per_μm_eV": 1.71, "onset_above_band_gap_eV": 0.25, "onset_of_direct_absorption_at_10_per_μm_eV": 1.92, "direct_absorption_at_589_nm_per_μm": 14, "efficiency_of_an_ideal_solar_cell_0.5_μm_thick_by_direct_absorption_percent": 24.1}, "ground_state": {"method": "r²SCAN+rVV10", "program": "dft", "energy_above_hull_meV_per_atom": 44, "magnetic_order": "antiferromagnetic"}, "notes_on_the_results": {"notes": ["Every transition is moved up by 0.70 eV, which makes the least direct gap 1.55 eV, as in HSE06. The band gap in HSE06 is 1.46 eV, and without phonons nothing is absorbed between the two.", "The transition across r²SCAN+rVV10's least direct gap is forbidden or nearly so: its Kane energy 2|p|²/m is under 0.01 eV. The first transition at that point whose mean Kane energy is 1 eV or more lies 2.85 eV higher.", "Some polarisation reaches 1 per μm at 1.67 eV, and at 1.82 eV all of them do, a spread of 0.15 eV. The first polarisation lies at 31° from a and the last at 54° from c, 89° apart.", "Up to 9 eV, the mean ε₂, smoothed by 0.1 eV, has peaks of 2.6 at 2.0 eV, 2.5 at 4.3 eV, 3.5 at 6.0 eV and 2.7 at 7.1 eV.", "Light of 589 nm lies above the direct gap, so the index there is the real part of a complex one, which we haven't tested and which can change fast with the wavelength. The mean index doesn't rise from 656 nm to 486, where it is 2.57 and 2.09, so it has no Abbe number.", "Sunlight (AM1.5G) offers 30.3 mA/cm² above the band gap of 1.46 eV, of which a film 500 nm thick on a mirror, with no reflection at its front, absorbs 22.6 by direct transitions. With only the radiative loss of a perfect absorber with that gap, a film's efficiency would be 24.1%.", "The remaining notes are on the crystal's structure and ground state.", "The crystal's relaxation moved far from the starting structure.", "The crystal's strongest bonds, judged by their lengths, formed layers before its relaxation, and now form a three-dimensional network.", "The ground state's moments on plutonium are the spins alone, without the orbital moments that spin–orbit coupling brings. The real moments on plutonium, and their order, may be quite different, or they may vanish."]}, "run_times": {"this_property": ["HSE06 single point with band energies (24 atoms, 12 k-points, bands at 6 k-points, spin-polarised): 24 min on 32 vCPUs (Intel Xeon).", "PBEsol+U single point, 6 runs (24 atoms, 4 k-points, spin-polarised): 28 s to 5.4 min each on 4 vCPUs, summing to 14 min.", "PBEsol+U search for the lowest filling of the orbitals (24 atoms, 4 k-points, spin-polarised, light settings): 3.0 min on 4 vCPUs (Intel Xeon).", "HSE06 single point, with its SCF unconverged, 2 runs (24 atoms, 12 k-points, spin-polarised): 86 to 87 s each on 32 vCPUs (Intel Xeon).", "r²SCAN+rVV10 single point with independent-particle optics, 2 runs (24 atoms, 60 k-points, spin-polarised): 5.2 min (1 k-point for the optics, 62 empty bands) and 50 min (150 empty bands, k·p interpolation between the k-points) on 16 vCPUs (Intel Xeon).", "Together these used 30 vCPU-hours."]}}